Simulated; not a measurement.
{"material": "amorphous SiO₂/largely crystalline HfO₂ with an oxide layer of 75% Ho and 25% Gd", "family": "dipole layers between amorphous silica and largely crystalline hafnia", "design": {"dopant": "Ho", "codopant": "Gd", "share": 25}, "added_cations_1e14_per_cm2": {"Gd": 1.81, "Ho": 5.44}, "method": "Learned potentials made this structure. NEP89 quenched the two films, and PET-MAD relaxed them, and then, with every mass set to 25 u, melted the middle of the stack at 5000 K, held it at 3200 K for 4.5 ps, cooled it to 1400 K in 9 ps and then to 100 K, and relaxed it. r²SCAN in VASP at 420 eV (PAW, Γ point, dipole correction) then relaxed it for up to 12 steps, towards 0.12 eV/Å. Atoms tagged 0 stayed where the potentials put them, and those tagged 2 moved as one body. A threshold shift is the vacuum step of a blank, which is the same stack with a layer of HfO₂, less this stack's. The learned potential is poor for open 4f shells, so it melted Y in place of Gd, and only the DFT relaxation tells the two apart. There Gd is trivalent, with its 4f electrons held in the core, so their levels are left out of the gap. The learned potential is poor for open 4f shells, so it melted Y in place of Ho, and only the DFT relaxation tells the two apart. There Ho is trivalent, with its 4f electrons held in the core, so their levels are left out of the gap. Our DFT code has no PAW file of Eu, Gd or Yb with 4f in the core, so VASP calculated these cells. The undoped ones are our DFT code's.", "check_against_measurements": "This method missed its check: for six elements, differences between mean shifts were 0.32 V off, where 0.25 was allowed and predicting no change gives 0.44. That supports a large change's direction, and not its size. The other quantities are unchecked. Measured with Gd alone, in other stacks: about −0.35 V from a cap of unknown dose, though +0.11 V without the gate's silicon overlayer (Caraveo-Frescas et al., Applied Physics Letters, 2012). No measured shift was compared for Ho.", "limits": "There is no silicon channel, gate metal or fixed charge, and the layer was put at the interface by hand. The potentials have no explicit long-range electrostatics. PET-MAD's energies favour large dipoles more than r²SCAN's do, so it probably exaggerates differences between layers. The slab's free faces can set its gap. The melt's height is fixed by an assumed volume for each oxide, which the added thickness mostly repeats.", "note": "This is one small glass. Its step scatters from glass to glass by 0.6 to 1.2 V, depending on the layer, so only the mean of many is a prediction. A state's shares are of its weight inside VASP's PAW spheres, and another division would give other shares.", "caution": "Some of these results are doubtful; see the notes after them.", "zero_of_the_shifts": "The blank only adds HfO₂ to HfO₂, which should shift nothing, yet its vacuum step lies 0.26 ± 0.05 V from that of the stack with no layer, for an unknown cause. So the zero of these shifts is unsure by about that much, and those from the blank were mostly more negative than the measured ones. This layer's mean shift is negative from the blank and positive from the stack with no layer, so the calculation doesn't show which way it moves a threshold.", "threshold_shift_of_all_cells_V": {"mean": -0.245, "standard_error": 0.076, "cells": 127, "mean_from_the_stack_with_no_layer": 0.015}, "r2SCAN": {"vacuum_step_hafnia_less_silica_eV": -1.219, "slab_gap_eV": 4.476, "highest_filled_state_shares": {"O": 0.95, "Si": 0.0, "Hf": 0.05, "Ho": 0.0, "Gd": 0.0}, "lowest_empty_state_shares": {"O": 0.15, "Si": 0.0, "Hf": 0.84, "Ho": 0.01, "Gd": 0.01}, "threshold_shift_V": -0.373, "largest_force_left_eV_per_angstrom": 0.144, "dopants": {"Gd": {"effective_coordination_number": 4.38, "oxygen_bond_angstrom": 2.239, "share_of_its_oxygens_on_Si": 0.33, "share_of_its_oxygens_on_Hf": 0.56}, "Ho": {"effective_coordination_number": 4.96, "oxygen_bond_angstrom": 2.23, "share_of_its_oxygens_on_Si": 0.42, "share_of_its_oxygens_on_Hf": 0.58}}, "Si_O_Si_bridges": 42, "oxygens_on_one_Si": 12, "O_O_bonds": 0}, "structure_from_the_learned_potentials": {"cell_angstrom": [10.5, 10.5, 29.0], "elements": "O O O Si O Si O Si O O O Si Si O Si O Si O O Si O O O Si Si O O O Si Si O Si O Si O Si O Si O Si O O Si O Si O O O O Si O O O O O O O O O O Si O Si O Si O O O O O Si O O O O O Hf O Hf Hf Hf Hf O O O O Hf O O Hf O O Hf O O Hf O O Hf O O O Hf O O O O Hf O Hf Hf O O O Hf O Hf O Hf O Hf O O Hf O O O O O O O O O O Hf Hf O Hf O Hf O O Hf O O Ho Ho O Ho Ho O Ho O O O Ho O O O O O Gd Gd O", "tags": "00010110010111000001011011011100011010101001101101001010110000110101000111112111221121212222221222112111212122122211121211122221211211212212211211111111111111111111", "positions_angstrom": [[5.747, 2.725, 7.509], [1.735, 3.892, 5.54], [0.318, 4.396, 7.687], [6.376, 2.942, 8.96], [6.294, 5.914, 7.369], [4.89, 3.512, 11.483], [1.963, 4.847, 10.061], [0.259, 4.372, 6.059], [9.318, 0.576, 5.278], [2.298, 5.198, 16.388], [5.131, 6.697, 5.273], [8.746, 6.155, 15.859], [0.584, 5.063, 9.159], [1.802, 0.583, 11.477], [8.843, 1.992, 5.939], [10.344, 5.91, 5.656], [7.461, 5.685, 8.471], [9.013, 8.357, 5.918], [1.593, 8.544, 7.642], [6.377, 7.163, 14.121], [6.5, 4.325, 5.318], [5.448, 8.913, 9.803], [10.109, 5.917, 15.021], [5.953, 2.95, 5.92], [1.363, 8.126, 9.193], [6.5, 8.656, 14.64], [3.918, 0.04, 8.505], [9.95, 4.323, 10.057], [9.713, 3.996, 11.639], [4.162, 8.851, 8.897], [9.634, 3.344, 5.449], [9.035, 6.769, 6.12], [1.346, 0.962, 8.311], [2.08, 4.94, 11.692], [9.18, 2.525, 12.056], [6.416, 5.857, 5.739], [0.515, 9.073, 10.192], [2.049, 9.017, 6.16], [6.913, 1.595, 9.564], [10.226, 0.905, 8.342], [7.216, 6.241, 10.01], [4.352, 7.884, 7.612], [3.193, 3.701, 6.268], [0.602, 6.694, 9.136], [7.162, 5.73, 11.572], [0.735, 9.336, 5.302], [2.898, 8.227, 9.759], [8.563, 5.067, 12.061], [9.304, 1.963, 7.508], [8.758, 1.023, 12.59], [8.743, 6.346, 7.693], [9.842, 10.011, 7.615], [0.704, 4.26, 12.303], [4.4, 3.028, 5.355], [7.284, 6.219, 15.109], [3.531, 5.275, 6.749], [5.064, 3.42, 9.88], [3.392, 3.968, 12.054], [7.236, 1.981, 5.603], [2.794, 10.474, 6.267], [9.833, 9.723, 6.015], [7.792, 6.409, 5.165], [0.397, 0.019, 10.957], [9.949, 10.454, 12.284], [3.943, 6.858, 6.375], [9.979, 0.927, 9.93], [7.516, 4.09, 8.788], [2.439, 6.266, 12.554], [2.828, 7.73, 5.562], [3.059, 2.506, 7.39], [2.815, 0.906, 7.62], [7.362, 0.376, 12.042], [2.335, 2.782, 20.159], [3.399, 0.207, 15.266], [0.412, 5.492, 18.034], [4.474, 0.334, 17.759], [0.485, 5.596, 23.405], [5.703, 7.843, 20.168], [9.197, 4.122, 18.612], [0.559, 1.497, 19.674], [2.236, 8.26, 22.3], [7.484, 5.596, 23.405], [9.235, 7.484, 16.697], [2.114, 0.385, 19.105], [7.486, 6.849, 21.821], [5.944, 0.056, 19.81], [9.234, 8.26, 22.303], [5.72, 2.571, 20.11], [7.483, 4.125, 22.017], [5.732, 3.009, 22.307], [0.484, 9.375, 22.017], [9.233, 4.448, 23.832], [7.486, 0.344, 23.411], [7.482, 1.598, 21.829], [9.384, 0.291, 19.47], [0.484, 0.343, 23.411], [5.739, 9.697, 23.832], [2.234, 4.446, 23.834], [2.281, 4.268, 18.352], [5.053, 3.912, 15.9], [7.487, 9.377, 22.014], [7.924, 2.462, 18.027], [0.909, 6.712, 16.344], [6.851, 6.98, 12.565], [5.729, 1.641, 23.783], [6.176, 1.32, 15.685], [2.233, 6.889, 23.772], [0.54, 6.818, 19.685], [5.734, 6.892, 23.775], [3.983, 5.596, 23.403], [4.345, 1.901, 16.167], [3.981, 4.123, 22.015], [9.232, 9.695, 23.835], [9.236, 1.639, 23.783], [9.429, 9.201, 18.015], [3.115, 2.678, 14.674], [5.785, 9.188, 18.373], [2.232, 1.636, 23.786], [7.584, 6.677, 19.757], [5.732, 4.451, 23.829], [4.023, 1.494, 19.549], [0.468, 2.959, 18.278], [2.152, 5.565, 19.887], [2.232, 3.006, 22.31], [0.484, 6.848, 21.82], [3.985, 6.849, 21.819], [2.237, 9.694, 23.83], [9.178, 2.775, 20.237], [9.237, 6.89, 23.777], [10.26, 0.012, 16.861], [2.186, 8.053, 20.246], [0.484, 1.596, 21.828], [3.972, 8.254, 18.109], [8.426, 4.88, 16.821], [9.232, 3.008, 22.309], [3.796, 6.932, 19.684], [3.981, 1.597, 21.828], [5.737, 8.26, 22.3], [9.214, 8.081, 19.9], [3.986, 0.344, 23.41], [3.989, 9.376, 22.016], [7.567, 9.992, 17.587], [7.492, 1.437, 19.722], [0.484, 4.123, 22.018], [5.974, 4.638, 11.937], [3.545, 4.749, 14.648], [2.489, 9.679, 17.161], [4.81, 6.682, 14.263], [3.05, 1.164, 13.13], [5.69, 0.313, 10.674], [4.387, 9.892, 12.739], [6.082, 5.215, 17.279], [7.165, 4.88, 19.12], [4.184, 5.378, 18.472], [0.849, 8.104, 17.976], [6.214, 0.079, 13.932], [9.377, 5.587, 20.002], [2.12, 8.015, 15.399], [3.568, 2.691, 17.916], [8.447, 1.054, 14.176], [6.794, 7.347, 17.998], [8.36, 1.187, 16.332], [3.283, 8.104, 13.538], [4.971, 2.032, 12.16]]}, "structure_after_r2SCAN": {"cell_angstrom": [10.5, 10.5, 29.0], "elements": "O O O Si O Si O Si O O O Si Si O Si O Si O O Si O O O Si Si O O O Si Si O Si O Si O Si O Si O Si O O Si O Si O O O O Si O O O O O O O O O O Si O Si O Si O O O O O Si O O O O O Hf O Hf Hf Hf Hf O O O O Hf O O Hf O O Hf O O Hf O O Hf O O O Hf O O O O Hf O Hf Hf O O O Hf O Hf O Hf O Hf O O Hf O O O O O O O O O O Hf Hf O Hf O Hf O O Hf O O Ho Ho O Ho Ho O Ho O O O Ho O O O O O Gd Gd O", "tags": "00010110010111000001011011011100011010101001101101001010110000110101000111112111221121212222221222112111212122122211121211122221211211212212211211111111111111111111", "positions_angstrom": [[5.747, 2.725, 7.509], [1.735, 3.892, 5.54], [0.318, 4.396, 7.687], [6.433, 2.898, 8.938], [6.294, 5.914, 7.369], [4.973, 3.572, 11.484], [1.966, 4.832, 9.987], [0.259, 4.372, 6.059], [9.318, 0.576, 5.278], [2.447, 5.572, 16.126], [5.131, 6.697, 5.273], [8.889, 6.502, 15.63], [0.581, 5.1, 9.129], [1.836, 0.636, 11.502], [8.843, 1.992, 5.939], [10.344, 5.91, 5.656], [7.461, 5.685, 8.471], [9.013, 8.357, 5.918], [1.593, 8.544, 7.642], [6.453, 7.463, 13.964], [6.5, 4.325, 5.318], [5.475, 8.923, 9.793], [10.237, 6.289, 14.755], [5.953, 2.95, 5.92], [1.387, 8.145, 9.198], [6.558, 8.959, 14.456], [3.918, 0.04, 8.505], [9.909, 4.442, 10.022], [9.704, 4.052, 11.585], [4.188, 8.861, 8.892], [9.634, 3.344, 5.449], [9.035, 6.769, 6.12], [1.346, 0.962, 8.311], [2.106, 4.9, 11.614], [9.188, 2.561, 11.9], [6.416, 5.857, 5.739], [0.578, 9.099, 10.217], [2.049, 9.017, 6.16], [6.973, 1.525, 9.465], [10.226, 0.905, 8.342], [7.231, 6.274, 9.98], [4.352, 7.884, 7.612], [3.193, 3.701, 6.268], [0.616, 6.726, 9.128], [7.187, 5.834, 11.554], [0.735, 9.336, 5.302], [2.927, 8.232, 9.768], [8.544, 5.091, 12.064], [9.304, 1.963, 7.508], [8.767, 1.069, 12.449], [8.743, 6.346, 7.693], [9.842, 10.011, 7.615], [0.716, 4.258, 12.227], [4.4, 3.028, 5.355], [7.382, 6.551, 14.968], [3.531, 5.275, 6.749], [5.159, 3.367, 9.9], [3.398, 3.883, 11.916], [7.236, 1.981, 5.603], [2.794, 10.474, 6.267], [9.833, 9.723, 6.015], [7.792, 6.409, 5.165], [0.447, 0.055, 10.962], [9.964, 10.488, 12.252], [3.943, 6.858, 6.375], [10.009, 0.936, 9.927], [7.516, 4.09, 8.788], [2.525, 6.207, 12.473], [2.828, 7.73, 5.562], [3.059, 2.506, 7.39], [2.815, 0.906, 7.62], [7.382, 0.4, 11.933], [2.487, 3.136, 19.894], [3.699, 0.53, 15.071], [0.585, 5.86, 17.768], [4.636, 0.718, 17.588], [0.67, 5.945, 23.111], [5.885, 8.198, 19.881], [9.37, 4.49, 18.361], [0.719, 1.875, 19.391], [2.421, 8.609, 22.007], [7.669, 5.946, 23.111], [9.404, 7.82, 16.474], [2.259, 0.759, 18.817], [7.671, 7.198, 21.528], [6.258, 0.35, 19.538], [9.419, 8.609, 22.01], [5.879, 2.895, 19.826], [7.668, 4.474, 21.724], [5.916, 3.358, 22.014], [0.669, 9.724, 21.724], [9.418, 4.798, 23.539], [7.671, 0.693, 23.117], [7.667, 1.947, 21.536], [9.557, 0.675, 19.161], [0.67, 0.692, 23.118], [5.924, 10.046, 23.539], [2.419, 4.795, 23.541], [2.437, 4.657, 18.061], [5.213, 4.242, 15.674], [7.672, 9.726, 21.72], [8.071, 2.861, 17.808], [1.039, 7.075, 16.077], [6.962, 7.166, 12.442], [5.914, 1.99, 23.49], [6.336, 1.674, 15.555], [2.418, 7.238, 23.479], [0.728, 7.176, 19.406], [5.919, 7.24, 23.481], [4.168, 5.945, 23.11], [4.521, 2.264, 15.999], [4.166, 4.472, 21.721], [9.417, 10.044, 23.542], [9.421, 1.988, 23.49], [9.631, 9.556, 17.756], [3.205, 2.972, 14.558], [5.99, 9.542, 18.099], [2.417, 1.985, 23.492], [7.771, 7.052, 19.475], [5.917, 4.8, 23.536], [4.148, 1.885, 19.299], [0.64, 3.336, 17.998], [2.339, 5.933, 19.588], [2.417, 3.355, 22.016], [0.669, 7.197, 21.526], [4.17, 7.198, 21.526], [2.422, 10.043, 23.537], [9.383, 3.139, 19.963], [9.422, 7.238, 23.483], [10.507, 0.334, 16.614], [2.375, 8.399, 19.959], [0.669, 1.945, 21.534], [4.158, 8.629, 17.835], [8.614, 5.207, 16.576], [9.417, 3.357, 22.015], [3.986, 7.296, 19.395], [4.166, 1.946, 21.534], [5.922, 8.609, 22.007], [9.411, 8.45, 19.625], [4.172, 0.692, 23.117], [4.174, 9.725, 21.723], [7.776, 10.286, 17.276], [7.665, 1.802, 19.469], [0.669, 4.472, 21.724], [5.92, 4.82, 11.921], [3.672, 5.025, 14.453], [2.674, 10.019, 16.939], [4.893, 6.963, 14.062], [3.129, 1.402, 13.058], [5.715, 0.32, 10.638], [4.429, 10.107, 12.545], [6.258, 5.553, 17.04], [7.342, 5.258, 18.87], [4.361, 5.762, 18.169], [1.041, 8.453, 17.703], [6.198, 0.393, 13.85], [9.556, 5.965, 19.719], [2.223, 8.37, 15.097], [3.724, 3.089, 17.694], [8.44, 1.221, 14.008], [6.958, 7.686, 17.728], [8.572, 1.56, 16.12], [3.314, 8.283, 13.186], [5.148, 2.148, 12.248]]}, "notes_on_the_results": {"known_limit": "Where our DFT code holds a lanthanide's 4f shell in the core, it uses pslibrary's PAW files with an added f projector. That projector was set by agreement with VASP, so a repeat in VASP isn't wholly independent. "}, "run_times": ["melt and quench of 2 cells with the learned potential PET-MAD, 64 runs (164 atoms): 2,476 to 5,236 s each on 4 vCPUs (AMD EPYC, Intel Xeon).", "r²SCAN relaxation in VASP, 128 runs (164 atoms): 1,748 to 6,874 s each on 16 vCPUs (AMD EPYC, Intel Xeon).", "HSE06 single point in VASP, 4 runs (164 atoms): 1,313 to 2,103 s each on 16 vCPUs (AMD EPYC, Intel Xeon)."]}